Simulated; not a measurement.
{"formula": "MgCo5(P2O7)4", "space_group": "P-1", "property": "effective masses", "method": {"name": "r²SCAN+U without spin–orbit coupling or phonons, as the bare bands' conductivity masses, averaged over each edge's carriers at 300 K", "program": "The DFT code and BoltzTraP2 26.3.1"}, "notes": ["A carrier's mass is the harmonic mean over directions.", "The distance to the next band is the least at one k-point, among the states within 0.1 eV of the edge.", "The moments are held in their order, which a real crystal may have lost at 300 K. Another order, even of nearly the same energy, can halve or double a heavy mass.", "Values are capped at 50 mₑ. A heavier mass is only rough, and the interpolation's noise can make it far too light.", "These masses can depend strongly on the U, and with the same U two codes differed by a quarter in one of our tests. Real carriers in such a crystal may hop as small polarons, which are left out.", "The remaining notes are on the crystal's structure and ground state.", "In our tests on oxides, the gap in r²SCAN with a U missed measured ones by 0.5 eV on average, and was about as often too wide as too narrow.", "r²SCAN+U can choose the wrong magnetic order, or give one to a crystal that really has none."], "caution": "Some of these results are doubtful; see the notes after them.", "structure": {"cell": {"a": 7.479, "b": 7.859, "c": 9.741, "alpha": 75.47, "beta": 87.68, "gamma": 88.77}, "sites": [["Mg", "1a", 0, 0, 0], ["Co", "1f", 0.5, 0, 0.5], ["Co", "2i", 0.2274, 0.6758, 0.5688], ["Co", "2i", 0.3004, 0.5897, 0.1187], ["P", "2i", 0.1084, 0.3584, 0.8003], ["P", "2i", 0.1656, 0.3069, 0.5149], ["P", "2i", 0.3339, 0.8943, 0.235], ["P", "2i", 0.4476, 0.7714, 0.8185], ["O", "2i", 0.0106, 0.2727, 0.4236], ["O", "2i", 0.0634, 0.549, 0.1619], ["O", "2i", 0.0653, 0.2864, 0.6648], ["O", "2i", 0.1548, 0.2035, 0.9175], ["O", "2i", 0.1631, 0.9389, 0.1606], ["O", "2i", 0.2321, 0.4963, 0.4639], ["O", "2i", 0.2519, 0.4955, 0.7483], ["O", "2i", 0.2949, 0.7347, 0.93], ["O", "2i", 0.3084, 0.1718, 0.5223], ["O", "2i", 0.3216, 0.8693, 0.3965], ["O", "2i", 0.3809, 0.8081, 0.6665], ["O", "2i", 0.4035, 0.3642, 0.1508], ["O", "2i", 0.4276, 0.7322, 0.2005], ["O", "2i", 0.4755, 0.0459, 0.1723]], "relaxed_in": "r²SCAN+U (U = 2.3 eV on Co)", "starting_structure": "a calculated one from the Materials Project"}, "values": {"electron_mass_mₑ": "over 50", "electron_masses_by_direction_mₑ": {"along b": "over 50", "at 13° from [101]": "over 50", "at 21° from [10−1]": "over 50"}, "electron_density_of_states_mass_mₑ": 20, "effective_density_of_conduction_states_at_300_K_per_cm3": 2.3e+21, "distance_to_the_next_conduction_band_of_its_spin_eV": 0.0, "hole_mass_mₑ": "over 50", "hole_masses_by_direction_mₑ": {"along b": "over 50", "at 12° from [10−1]": "over 50", "at 21° from [101]": "over 50"}, "hole_density_of_states_mass_mₑ": 13, "effective_density_of_valence_states_at_300_K_per_cm3": 1.2e+21, "distance_to_the_next_valence_band_of_its_spin_eV": 0.61}, "ground_state": {"method": "r²SCAN+U", "program": "dft", "energy_above_hull_meV_per_atom": 80, "magnetic_order": "antiferromagnetic", "kind_of_order_is_decided_in_this_method": false}, "notes_on_the_results": {"notes": ["Electrons: 66 mₑ along b, 1300 at 13° from [101] and 5500 at 21° from [10−1], with a harmonic mean of 190. Their density-of-states mass, with all bands and valleys, is 20.4 mₑ. Two bands of one spin meet at the edge, to within 5 meV.", "Holes: 55 mₑ along b, 2700 at 12° from [10−1] and 7600 at 21° from [101], with a harmonic mean of 160. Their density-of-states mass, with all bands and valleys, is 12.8 mₑ. At the edge's own wavevector, the next band of its spin lies 0.61 eV lower. Among the states within 0.1 eV of the edge, that vertical distance is no smaller.", "The gap of these bands, 0.49 eV, is well under HSE06's, 1.48, but HSE06 can overstate the gaps of such compounds, so either may be the nearer.", "The real crystal may be a metal, without these band edges.", "The magnetic cell is twice as large as the crystal's primitive cell. That folds the bands, so the next band can be the same one, brought from another wavevector.", "The remaining notes are on the crystal's structure and ground state.", "The crystal's relaxation began in space group P1 with 42 atoms in the primitive cell, and ended within 0.03 Å of the higher symmetry of space group P-1."], "on_the_method": {"known_error": "We have no test on magnets or on bands as narrow as its electrons' and holes', whose masses depend strongly on the functional and the U, and whose real carriers often hop as small polarons."}}, "run_times": {"this_property": ["r²SCAN+U single point with band energies, 7 runs (84 atoms, 48 k-points, spin-polarised): from 3.4 min (bands at 1 k-point) to 16 min (bands at 160 k-points) on 16 vCPUs (AMD EPYC), summing to 75 min.", "BoltzTraP2, band interpolation and Boltzmann transport (84 atoms, 10 bands, 31 irreducible k-points): 4 s on 4 vCPUs (AMD EPYC).", "Together these used 20 vCPU-hours."]}}